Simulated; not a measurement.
{"formula": "Ta2C", "space_group": "Pnnm", "property": "relaxed structure and formation energy", "method": {"name": "r²SCAN", "program": "our DFT code", "known_error": "On alloys and other crystals with few anions or none in our tests, it missed measured formation enthalpies by 0.05 eV per atom and volumes by 1.5% on average. Its competing phases and elements may have used any of our builds. Put on one zero, their energies agreed within 0.13 meV per atom in nine of ten, but about one magnetic run in fifty ended in another state."}, "notes": ["A learned potential took the relaxation's first steps, and DFT finished it. No distortion of lower symmetry was looked for, except any that an order of spins or orbitals brings, so the crystal may be unstable against one.", "The values with spin–orbit coupling rest on a further run, with no atom moved. All the others leave it out. In our tests on six compounds, our DFT code and VASP differed by 0.01 eV per atom on average in the coupling's effect on the formation energy.", "The hull is built from a list of measured and predicted phases of these elements, in the same method. Most of those were relaxed by a learned potential and then loosely by DFT, which in a few left the potential's cell as it was.", "In our tests the cohesive energies of 22 transition metals missed by 0.4 eV per atom on average, and a compound carries its elements' errors in proportion.", "The states at the Fermi level are averaged over about 0.1 eV.", "The formation energy is relative to bcc Ta and graphite."], "structure": {"cell": {"a": 4.902, "b": 5.511, "c": 3.06}, "sites": [["Ta", "4g", 0.2419, 0.3449, 0], ["C", "2a", 0, 0, 0]], "relaxed_in": "r²SCAN", "before_relaxation": {"source": "a calculated one from the Alexandria database", "space_group": "Pnnm", "cell": {"a": 4.921, "b": 5.529, "c": 3.08}, "sites": [["Ta", "4g", 0.2417, 0.3444, 0], ["C", "2a", 0, 0, 0]]}}, "values": {"formation_energy_eV_per_atom": -0.654, "energy_above_hull_meV_per_atom": 44, "cohesive_energy_eV_per_atom": 8.5, "band_gap_eV": 0.0, "states_at_fermi_level_per_eV_per_atom": 0.23, "unenhanced_sommerfeld_coefficient_mJ_per_K2_per_mol_of_atoms": 0.53, "density_g_per_cm3": 15.02, "volume_Å3_per_atom": 13.78, "magnetic_order": "none", "formation_energy_with_spin_orbit_eV_per_atom": -0.667, "band_gap_with_spin_orbit_eV": 0.0, "states_at_fermi_level_with_spin_orbit_per_eV_per_atom": 0.19, "dimensions_of_bonding": 3, "is_polar": false, "nearest_neighbours_Å": {"Ta–C": 2.16}, "neighbours": {"Ta": "3 C (2 at 2.16 and 1 at 2.24 Å) and 12 Ta at 2.92 to 3.15 Å", "C": "6 Ta (4 at 2.16 and 2 at 2.24 Å) [CTa₆ octahedron]"}, "lowest_mixture_of_other_formulas": [{"formula": "Ta3C2", "space_group": "R-3m", "share_of_atoms": 0.833, "formation_energy_eV_per_atom": -0.707, "structure_is_from": "Alexandria"}, {"formula": "Ta", "space_group": "P-42_1m", "share_of_atoms": 0.167, "formation_energy_eV_per_atom": -0.01, "lies_below_the_elements_reference": true, "structure_is_from": "the Materials Project"}], "energy_above_that_mixture_meV_per_atom": -63}, "measured": ["Measured on Ta2C (hexagonal): band gap 0 eV (metallic, no gap).", "Measured on Ta2C (hexagonal L'3 type, P63/mmc): band gap 0 eV (a metal, no gap).", "Measured on Ta2C (hexagonal): cohesive energy 8.58 eV per atom (atomization energy from thermochemical data at 298 K).", "Measured on Ta2C (hexagonal): density 15.1 g/cm³ (298 K).", "Measured on Ta2C (phase not stated): density 15.1 g/cm³ (298 K, specific gravity relative to water).", "Measured on Ta2C (hcp): density 14.86 g/cm³.", "Measured on Ta2C (P-3m1): formation enthalpy -197.5 kJ/mol (298 K).", "Measured on Ta2C (P-3m1): formation enthalpy -203 kJ/mol (298 K).", "Measured on Ta2C (P-3m1): formation enthalpy -200.4 kJ/mol (powder, 298 K, torsion-effusion CO equilibrium pressures at 1740-1900 K).", "Measured on Ta2C (P-3m1): volume 13.77 Å³/atom (293 K, diffraction)."], "notes_on_the_results": {"notes": ["Through its 3 C, Ta shares an edge with 1 Ta, and corners with 13 Ta (Ta–C–Ta 89 to 180°).", "The crystal lies 44 meV per atom above another structure of this formula, a measured one (COD 8101059) in space group P-3m1. That structure has a formation energy of −0.698 eV per atom and 13.8 Å³ per atom, and is listed with 3 atoms in its primitive cell. On its own mesh of k-points, that structure's gap is zero in r²SCAN.", "No lower state came from starting with parallel spins.", "Its electrons could fill whole bands, but these overlap the next by at least 0.93 eV."]}, "run_times": {"relaxation_and_ground_state": ["The learned potential PET-MAD, first guess at the structure, which DFT may not use (6 atoms): 13 s on 4 vCPUs (AMD EPYC).", "Our DFT code, r²SCAN single point, 5 runs (6 atoms): from 6 s (400 k-points, light settings) to 8 s (400 k-points, spin-polarised, light settings) on 4 vCPUs (AMD EPYC), summing to 37 s.", "Our DFT code, r²SCAN relaxation (6 atoms, 450 k-points, 6 steps): 14 s on 4 vCPUs (AMD EPYC).", "Our DFT code, r²SCAN relaxation (6 atoms, 1,078 k-points, 4 steps): 7 s on 16 vCPUs (AMD EPYC).", "Our DFT code, r²SCAN single point with band energies (6 atoms, 540 k-points, bands at 435 k-points): 5 s on 16 vCPUs (AMD EPYC).", "Our DFT code, r²SCAN single point with density of states (6 atoms, 250 k-points, 2,000-point k-mesh for the density of states): 11 s on 4 vCPUs (AMD EPYC).", "Our DFT code, r²SCAN+SOC single point with density of states (6 atoms, 250 k-points, 2,000-point k-mesh for the density of states): 12 s on 16 vCPUs (AMD EPYC).", "Together these used 11 vCPU-minutes."]}}